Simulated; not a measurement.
{"material": "amorphous La₂Hf₂O₇", "defect": "holes trapped by the film itself, singly and as a closed-shell pair", "method": "These results are calculated by density functional theory, in the hybrid HSE06 unless a key names another functional. The film is modelled by 6 periodic cells, with no surface, which were chosen from 8 for a low energy and a wide gap. First the learned potential PET-MAD-S 1.6 quenched them from the melt at about 80 K/ps, with springs to keep hot anions from pairing. r²SCAN then aged each by keeping whichever of over 100 local disturbances lowered it, and r²SCAN+rVV10 relaxed it to zero stress. Plain r²SCAN then relaxed its atoms once more. Each site is one cell, with the deepest trap that was found in it at each charge. A pair can lie elsewhere than a single carrier, or switch several bonds, so U needn't be one trap's. Our plane-wave PAW DFT code relaxed each charge at fixed volume and spin, first in r²SCAN (500 eV) from distorted starts and from the neighbouring charges' structures, and then in HSE06 (450 eV) from the best of those, at Γ. Spin–orbit coupling and zero-point motion are left out. Charged cells have Kumagai and Oba's correction, and vertical levels that of Gake et al., both in our own code, with the film's dielectric constants from perturbation theory in r²SCAN, at Γ in one to three of its cells.", "known_error": "In our tests, mostly on vacancies, H and main-group guests in oxides and nitrides, a site's thermodynamic level in HSE06 moved by 0.05 eV in VASP at the same structures (root mean square), by 0.2 in a cell four times as large, and by 0.2 with 60% more starts, which moved a mean of six sites by 0.1. Most hardly moved, and a few by 1 eV or more. Those starts moved HSE06's vertical levels by 0.4 eV, and formation energies in both HSE06 and r²SCAN by 0.2, apart from two sites in Si₃N₄. Where we compared them, HSE06's gaps of such cells lay from about 1.5 eV under measured ones (SiO₂ and AlN) to about 1 over (Nb₂O₅), so whether a level near an edge is in a real film's gap isn't settled.", "check_against_measurements": "In HSE06, eleven vertical levels in amorphous oxides were 0.9 eV from measured absorption, photoemission and detrapping energies (root mean square), which misses our bar of 0.6, though an absorption also has the attraction that these leave out. The error in a change was 1.2 eV, against 2.1 for predicting none. HSE06's thermodynamic levels in two silicate glasses failed against redox potentials in melts: under 80% of pairs were in order, and changes were worse than predicting none. A melt compensates each charge and these cells don't, and the errors follow the defect's charge, by about 1 eV for each unit.", "definitions": "A level is the Fermi level at which two relaxed charges are equal in energy, whatever barrier lies between them. A vertical level keeps the atoms of its first charge, and has no attraction between electron and hole. Each method's edges are its own highest filled and lowest empty levels of the same cell with nothing added. They can be tail states, and they and the film's own traps can lie on the miscoordinated atoms that a fast quench leaves. U is the level at which a charge gains an electron less that at which it loses one. A carrier counts as spread if under about half of it lies in a sphere of 15 atoms' volume. So small a cell can't hold a shallow, hydrogen-like state. A state with no unpaired electron is spin-restricted. Each method has its own state of each charge, which is the lowest that it found, except that one with a spread carrier has to be 0.7 eV lower to count. Charges that weren't tried can be lower, as the film itself can trap further carriers. A bond is any contact within 0.45 Å of the covalent radii's sum that no third atom bridges at over 80°. An atom's spin or share is that in its Voronoi cell.", "charges_tried": ["+2", "+1", "0"], "site": "6 of 6", "the_host_cells_atoms_by_number_of_bonds_in_r2scan": {"Hf": {"5": 4, "6": 14, "7": 2}, "La": {"6": 4, "7": 9, "8": 5, "9": 2}, "O": {"2": 1, "3": 21, "4": 42, "5": 6}}, "structure_before_relaxing_made_from_the_r2scan_host": {"lattice_angstrom": [[11.973, 0.012, -0.016], [0.012, 11.508, 0.212], [-0.016, 0.212, 11.864]], "positions_angstrom": {"Hf1": [10.9, 8.78, 0.99], "Hf2": [3.92, 0.86, 1.84], "Hf3": [9.45, 5.46, 1.8], "Hf4": [9.27, 10.2, 3.89], "Hf5": [8.65, 1.18, 5.83], "Hf6": [4.25, 6.59, 11.87], "Hf7": [7.17, 8.14, 1.82], "Hf8": [6.09, 4.37, 1.38], "Hf9": [9.15, 7.22, 5.05], "Hf10": [11.03, 8.84, 9.64], "Hf11": [0.16, 7.12, 3.67], "Hf12": [0.61, 10.91, 2.6], "Hf13": [4.72, 2.57, 11.09], "Hf14": [8.32, 10.14, 11.08], "Hf15": [2.32, 0.95, 8.49], "Hf16": [7.51, 0.7, 1.78], "Hf17": [5.43, 7.11, 8.13], "Hf18": [0.5, 5.85, 0.44], "Hf19": [10.63, 4.83, 9.7], "Hf20": [2.55, 6.43, 5.72], "La21": [7.87, 6.75, 10.68], "La22": [3.52, 3.91, 7.59], "La23": [8.17, 9.4, 7.57], "La24": [10.73, 2.1, 3.0], "La25": [4.81, 10.02, 10.86], "La26": [6.11, 0.85, 8.06], "La27": [2.03, 1.14, 5.18], "La28": [2.38, 4.13, 2.82], "La29": [5.77, 9.95, 4.69], "La30": [3.11, 8.36, 2.64], "La31": [7.88, 4.62, 7.47], "La32": [3.19, 9.53, 7.08], "La33": [0.95, 2.59, 11.42], "La34": [10.92, 1.36, 8.3], "La35": [1.48, 6.65, 9.14], "La36": [11.65, 9.63, 6.37], "La37": [8.36, 2.73, 11.12], "La38": [5.54, 2.18, 4.71], "La39": [11.76, 4.17, 5.85], "La40": [5.72, 6.07, 4.36], "O41": [1.28, 5.56, 4.44], "O42": [7.33, 2.75, 6.08], "O43": [3.36, 7.13, 7.6], "O44": [3.71, 10.76, 5.29], "O45": [0.57, 4.78, 10.4], "O46": [0.65, 4.05, 1.26], "O47": [6.18, 4.0, 3.33], "O48": [9.81, 8.0, 6.74], "O49": [10.39, 4.13, 7.82], "O50": [10.37, 5.54, 11.78], "O51": [1.6, 6.52, 2.13], "O52": [5.59, 8.24, 2.98], "O53": [10.62, 2.73, 10.26], "O54": [3.95, 7.62, 4.88], "O55": [0.37, 1.1, 1.44], "O56": [0.27, 11.3, 4.45], "O57": [4.21, 1.91, 6.73], "O58": [7.97, 4.56, 0.73], "O59": [7.68, 6.02, 5.65], "O60": [5.67, 0.47, 2.84], "O61": [3.89, 11.07, 8.88], "O62": [7.95, 8.91, 4.85], "O63": [5.5, 5.18, 7.59], "O64": [4.57, 0.56, 11.78], "O65": [6.98, 10.54, 9.57], "O66": [6.76, 0.09, 5.89], "O67": [8.96, 8.67, 9.75], "O68": [10.04, 4.19, 3.05], "O69": [8.24, 6.74, 2.93], "O70": [0.88, 0.83, 9.75], "O71": [9.0, 8.17, 0.66], "O72": [8.63, 1.03, 7.84], "O73": [10.56, 8.61, 4.11], "O74": [3.9, 8.3, 0.52], "O75": [3.51, 2.04, 3.46], "O76": [5.0, 4.6, 11.41], "O77": [1.57, 5.28, 7.17], "O78": [6.25, 2.41, 9.78], "O79": [0.03, 8.04, 11.41], "O80": [7.87, 0.39, 11.73], "O81": [1.45, 2.37, 7.29], "O82": [3.27, 2.47, 9.64], "O83": [7.38, 6.99, 8.41], "O84": [0.79, 8.71, 8.48], "O85": [0.81, 2.84, 4.17], "O86": [2.38, 6.3, 11.37], "O87": [0.66, 8.92, 2.25], "O88": [4.34, 5.53, 1.93], "O89": [7.73, 10.12, 2.48], "O90": [8.55, 4.74, 9.77], "O91": [3.21, 2.45, 0.76], "O92": [10.98, 6.78, 9.23], "O93": [10.46, 10.18, 11.24], "O94": [8.55, 0.73, 3.67], "O95": [9.59, 10.79, 5.82], "O96": [1.53, 11.2, 7.26], "O97": [5.04, 7.38, 10.07], "O98": [10.53, 10.5, 2.21], "O99": [6.37, 6.52, 0.77], "O100": [2.69, 10.86, 2.4], "O101": [8.95, 1.99, 1.43], "O102": [11.03, 6.82, 1.89], "O103": [10.78, 6.1, 4.76], "O104": [10.59, 10.38, 8.38], "O105": [6.18, 2.34, 0.9], "O106": [5.63, 8.85, 7.11], "O107": [10.41, 2.08, 5.74], "O108": [6.72, 9.26, 11.9], "O109": [1.3, 8.08, 5.16], "O110": [3.8, 4.85, 5.26]}}, "gap_in_hse06_ev": 5.37, "gap_in_r2scan_ev": 4.3, "levels": [{"charges": "+2/+1", "above_valence_edge_in_hse06_ev": 1.83, "below_conduction_edge_in_hse06_ev": 3.53, "above_valence_edge_in_r2scan_ev": 0.83}, {"charges": "+1/0", "above_valence_edge_in_hse06_ev": 0.86, "below_conduction_edge_in_hse06_ev": 4.51, "above_valence_edge_in_r2scan_ev": 0.17}, {"charges": "+2/0", "above_valence_edge_in_hse06_ev": 1.35, "below_conduction_edge_in_hse06_ev": 4.02, "above_valence_edge_in_r2scan_ev": 0.5}], "vertical_levels": [{"from_charge": "+1", "to_charge": "0", "above_valence_edge_in_hse06_ev": 2.41, "below_conduction_edge_in_hse06_ev": 2.95}], "u_by_charge_in_hse06_ev": {"+1": -0.97}, "states_in_hse06": [{"charge": "+2", "unpaired_electrons": 0, "carriers": "bound", "lowest_of_the_charges_tried_at_fermi_levels": "below 1.35 eV", "correction_included_in_hse06_ev": 0.27, "new_bonds_between_anions": ["O94–O101 at 1.44 Å"], "trapped_pairs": [{"what": "two holes, in a new bond", "mainly_on": [{"atom": "O94", "bonds": "O at 1.44, Hf at 2.21, Hf at 2.29, La at 2.60 Å"}, {"atom": "O101", "bonds": "O at 1.44, Hf at 2.16, La at 2.80 Å"}]}], "other_minima": [{"uncorrected_energy_over_this_in_hse06_ev": 0.69, "unpaired_electrons": 0}], "unpaired_electrons_tried_in_either_method": [0], "starts": {"HSE06": 2, "r²SCAN": 10}, "largest_force_ev_per_angstrom": 0.03, "relaxed_positions_of_atoms_that_moved_over_0.15_angstrom": {"Hf2": [3.71, 0.81, 1.79], "Hf16": [6.79, 0.12, 1.29], "La21": [8.01, 6.73, 10.63], "La22": [3.62, 3.87, 7.38], "La24": [10.95, 2.1, 3.3], "La27": [2.19, 1.11, 5.21], "La28": [2.41, 4.25, 2.94], "La33": [0.78, 2.6, 11.55], "La38": [5.76, 2.06, 4.41], "La39": [11.85, 4.21, 5.98], "O55": [0.28, 1.1, 1.56], "O57": [4.4, 1.94, 6.43], "O60": [5.35, 0.15, 2.77], "O64": [4.93, 0.52, 11.95], "O68": [9.84, 3.88, 2.76], "O71": [8.89, 8.3, 0.58], "O78": [6.4, 2.35, 9.84], "O80": [8.24, 0.54, 11.73], "O81": [1.62, 2.39, 7.27], "O82": [3.6, 2.4, 9.39], "O85": [0.89, 2.88, 4.29], "O89": [7.59, 10.1, 2.69], "O91": [3.13, 2.22, 0.46], "O94": [8.73, 0.8, 3.67], "O99": [6.39, 6.68, 0.59], "O100": [2.54, 10.79, 2.31], "O101": [7.86, 1.38, 2.69], "O103": [10.69, 5.96, 4.58], "O108": [6.71, 9.92, 12.26], "O110": [3.74, 4.96, 5.17]}}, {"charge": "+1", "unpaired_electrons": 1, "carriers": "bound", "correction_included_in_hse06_ev": 0.07, "atoms_with_most_spin": [{"atom": "O104", "spin": 0.78, "bonds": "Hf at 2.15, La at 2.49, La at 2.63 Å"}, {"atom": "O84", "spin": 0.15, "bonds": "Hf at 2.05, La at 2.33, La at 2.53, La at 3.13 Å"}], "other_minima": [{"uncorrected_energy_over_this_in_hse06_ev": 0.12, "unpaired_electrons": 1}, {"uncorrected_energy_over_this_in_hse06_ev": 0.34, "unpaired_electrons": 1}], "unpaired_electrons_tried_in_either_method": [1], "starts": {"HSE06": 6, "r²SCAN": 8}, "largest_force_ev_per_angstrom": 0.024, "relaxed_positions_of_atoms_that_moved_over_0.15_angstrom": {"Hf14": [8.26, 10.32, 10.89], "La23": [8.0, 9.31, 7.45], "La34": [10.99, 1.61, 8.3], "O42": [7.27, 2.59, 6.31], "O65": [6.86, 10.59, 9.47], "O66": [6.81, -0.06, 5.98], "O67": [8.92, 8.78, 9.63], "O71": [9.05, 7.74, 0.76], "O72": [8.82, 0.82, 7.9], "O82": [3.42, 2.39, 9.53], "O84": [0.64, 8.78, 8.53], "O93": [10.31, 10.08, 11.32], "O104": [10.83, 10.49, 8.48], "O108": [6.89, 9.25, 11.81]}}, {"charge": "0", "unpaired_electrons": 0, "lowest_of_the_charges_tried_at_fermi_levels": "above 1.35 eV", "unpaired_electrons_tried_in_either_method": [0], "starts": {"HSE06": 2, "r²SCAN": 3}, "largest_force_ev_per_angstrom": 0.02}]}